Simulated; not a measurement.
{"material": "R-3 Pd₂₀Te₇(10-11) on P6₃/mmc Ti₂AlC(0001)", "family": "joints between two conductors", "design": {"substrate": "Ti2AlC", "film": "Pd20Te7", "fit": 1}, "method": "One abrupt interface between two stoichiometric slabs in vacuum, at 0 K, with the film strained to the substrate. Indices are on the axes of each space group's standard setting. Each crystal was relaxed beforehand in r²SCAN+rVV10 in VASP. The learned potential PET-MAD ranked its faces and endings, and with D3 chose the arrangement, and but for magnetic metals and some other magnets set the film's thinning and inner displacements and each slab's far face, which DFT holds as they are. r²SCAN+rVV10 in our DFT code (PAW, 480 eV, dipole correction) relaxed up to 6 Å on each side of the interface, and the same atoms of each slab alone, for up to three pairs of endings. The values are those of the pair with the highest work of separation less the cost of its two cuts, which is the potential's less what the bare slabs gain in DFT.", "check_against_measurements": {"summary": "The works were compared with published values for 30 pairs. The 6 pairs of solid elements, whose values rest on estimated surface energies, were 0.27 J/m² off (root mean square), but the 24 of a metal on a carbide, nitride or boride, mostly measured as liquid drops and then raised by 28% (the median by which the solid metals' calculated surface energies exceed their liquids' measured surface tensions), were 1.3 J/m² too high on average, and their differences hardly beat predicting none (1.15 against 1.26 J/m²). The work functions of 41 faces, nearly all of elements, were 0.31 eV off, and 0.11 eV too low on average. Works between other compounds, and the distance, are unchecked. About a fifth of the library was added after this comparison: most of its magnets, ordered alloys and semimetals, every crystal of over 24 atoms, and those with Pr, Nd or a noble gas.", "properties": {"work of separation": {"bar": "missed, with an error in a change of 1.18 J/m², against a bar of 0.45 and 1.44 for predicting no change", "least_change_taken_as_resolved": "1.45 J/m²"}, "contact potential": {"bar": "missed, with an error in a change of 0.41 eV, against a bar of 0.30 and 0.82 for predicting no change", "least_change_taken_as_resolved": "0.45 eV"}}}, "warnings": ["Only those faces of Pd₂₀Te₇ that have small cells were tried, so it may have one of lower energy.", "Nothing tests how far the two crystals would react in time, or whether this interface could be grown. Other faces, endings or oxygen contents can give very different values."], "caution": "Some of these results are doubtful; see the notes after them.", "substrate": {"formula": "Ti2AlC", "space_group": "P6_3/mmc", "lattice_lengths_A": [3.052, 3.052, 13.682], "face": "(0001)", "cells_in_the_ending": 1, "outer_planes_before_relaxing": "Ti, C at 1.1 Å, Ti at 2.3 Å", "on_the_relaxed_bare_face": "each element's outermost atom lies at a depth of 0.0 Å for Ti, 1.1 Å for C and 4.6 Å for Al", "bare_work_function_eV": 4.82}, "film": {"formula": "Pd20Te7", "space_group": "R-3", "lattice_lengths_A": [11.879, 11.879, 11.262], "face": "(10-11)", "cells_in_the_ending": 1, "outer_planes_before_relaxing": "Pd₂, Pd₂Te at 0.6 Å, Pd at 0.8 Å, Pd at 1.2 Å", "on_the_relaxed_bare_face": "each element's outermost atom lies at a depth of 0.0 Å for Te and 0.4 Å for Pd", "note": "The lattice lengths are the unstrained crystal's, and the bare levels the strained film's.", "bare_work_function_eV": 4.96}, "fit": "1 cell of Pd₂₀Te₇(10-11) on 8 of Ti₂AlC(0001), with [1-10-1] along [5-4-10], in 64.5 Å² and 118 atoms; the film is strained by +4.0% and +2.8% in the plane and −4.1% along its normal", "values": {"work_of_separation_J_per_m2": 4.4, "shortest_distance_across_A": 2.55, "contact_potential_eV": 0.14}, "standard_errors": {}, "definitions": {"work_of_separation_J_per_m2": "The energy to part the interface into two relaxed slabs, with the film still strained.", "shortest_distance_across_A": "The shortest distance between an atom of the substrate and one of the film.", "contact_potential_eV": "The film's work function less the substrate's, on the bare faces that join."}, "search": ["the learned potential PET-MAD, with D3's dispersion, relaxed 96 placings of 6 pairs of endings, and has a work of separation of 4.56 J/m² for this one", "Ti₂AlC ends, before relaxing and in one cell of its face, in Ti, C at 1.1 Å, Ti at 2.3 Å", "Pd₂₀Te₇ ends, before relaxing and in one cell of its face, in Pd₂, Pd₂Te at 0.6 Å, Pd at 0.8 Å, Pd at 1.2 Å"], "other_endings": ["in the same DFT with Pd₂₀Te₇ ending in Pd₄Te, PdTe at 1.1 Å, Pd₂ at 1.8 Å, Pd₂Te at 2.4 Å, which ranks 0.25 J/m² behind: contact potential −0.10 eV and work of separation 4.15 J/m², with a bare work function of 4.71 eV for Pd₂₀Te₇ and Pd–Ti nearest across (its joined cell's furthest atom, of Pd, moved 2.15 Å; less sure, for a rearranged joined cell and a rearranged bare slab)", "in the same DFT with Pd₂₀Te₇ ending in PdTe, Pd₄Te at 1.1 Å, PdTe at 2.1 Å, Pd₂ at 2.8 Å, which ranks 0.38 J/m² behind: contact potential +0.03 eV and work of separation 4.02 J/m², with a bare work function of 4.85 eV for Pd₂₀Te₇ and Pd–Ti nearest across (its joined cell's furthest atom, of Pd, moved 1.69 Å; less sure, for a rearranged joined cell and a slab that may have changed form)"], "bonding": "shortest distance across 2.55 Å (Pd–Ti, the film's atom first); contacts within 1.17 times their covalent radii and 0.7 Å of both atoms' shortest: Pd–Ti 32.5 per nm² at 2.55–3.23 Å, Te–Ti 6.2 per nm² at 2.76–3.27 Å", "structure": {"cell_A": [[-1.526, 7.929, 0.0], [-7.63, -2.643, 0.0], [0.0, 0.0, 40.32]], "symbols": "Al Ti C Ti Al Ti C Ti Al Ti C Ti Al Ti C Ti Al Ti C Ti Al Ti C Ti Al Ti C Ti Al Ti C Ti Al Ti C Ti Al Ti C Ti Al Ti C Ti Al Ti C Ti Al Ti C Ti Al Ti C Ti Al Ti C Ti Al Ti C Ti Pd Te Pd Pd Te Pd Pd Te Pd Pd Pd Te Pd Pd Pd Pd Te Pd Pd Te Pd Pd Pd Pd Te Pd Pd Pd Te Pd Pd Te Pd Pd Te Pd Pd Pd Te Pd Pd Pd Pd Te Pd Pd Te Pd Pd Pd Pd Te Pd Pd", "substrate_atoms": 64, "positions_from_the_learned_potential_A": [[-6.1, 1.76, 6.86], [-4.58, 0.88, 9.09], [-6.1, -0.0, 10.26], [-6.1, 1.76, 11.4], [-4.58, 0.88, 13.65], [-6.09, 1.77, 15.92], [-6.09, -0.0, 17.04], [-4.56, 0.85, 18.22], [-7.62, 4.4, 6.86], [-6.1, 3.52, 9.09], [-7.63, 2.64, 10.26], [-7.63, 4.4, 11.4], [-6.1, 3.52, 13.65], [-7.62, 4.4, 15.91], [-7.62, 2.64, 17.07], [-6.11, 3.52, 18.29], [-3.05, 1.76, 6.86], [-1.52, 0.88, 9.09], [-3.05, -0.0, 10.26], [-3.05, 1.76, 11.4], [-1.53, 0.88, 13.65], [-3.06, 1.76, 15.9], [-3.05, -0.01, 17.04], [-1.51, 0.91, 18.15], [-4.57, 4.4, 6.86], [-3.05, 3.52, 9.09], [-4.58, 2.64, 10.26], [-4.58, 4.4, 11.4], [-3.05, 3.52, 13.65], [-4.6, 4.38, 15.91], [-4.58, 2.64, 17.1], [-3.02, 3.51, 18.19], [-4.57, -0.88, 6.86], [-4.58, 6.17, 9.09], [-6.1, 5.29, 10.26], [-4.58, -0.88, 11.4], [-4.58, 6.17, 13.65], [-4.57, -0.9, 15.9], [-6.12, 5.26, 17.09], [-4.59, 6.16, 18.16], [-7.62, -0.88, 6.86], [-6.1, -1.76, 9.09], [-9.15, 5.29, 10.26], [-7.63, -0.88, 11.4], [-6.1, -1.76, 13.65], [-7.62, -0.88, 15.88], [-0.0, 0.0, 17.03], [-6.11, -1.74, 18.21], [-1.52, 4.4, 6.86], [-7.63, 0.88, 9.09], [-1.52, 2.64, 10.26], [-1.52, 4.4, 11.4], [-7.63, 0.88, 13.65], [-1.52, 4.41, 15.88], [-1.52, 2.65, 17.02], [-7.62, 0.86, 18.19], [-3.05, 7.05, 6.86], [-1.52, 6.17, 9.09], [-3.05, 5.29, 10.26], [-3.05, 7.05, 11.4], [-1.53, 6.17, 13.65], [-3.06, 7.05, 15.88], [-3.06, 5.27, 17.02], [-1.56, 6.16, 18.16], [-1.49, 6.83, 32.97], [-2.14, 4.31, 33.46], [-7.23, 2.24, 32.49], [-4.37, 2.98, 32.64], [-6.49, 4.9, 32.85], [-6.9, -1.15, 32.44], [-4.3, 0.03, 32.55], [-1.79, 0.47, 31.94], [-3.97, 5.7, 31.93], [-1.42, 5.86, 30.44], [-1.46, 3.11, 31.19], [-6.17, 0.7, 30.73], [-3.71, 1.59, 30.27], [-5.87, 3.54, 30.36], [-4.85, -1.65, 30.37], [-7.74, -1.6, 29.81], [-3.4, 4.31, 29.54], [-3.75, 7.15, 29.5], [-7.47, 1.7, 28.73], [-7.7, 4.62, 28.69], [-1.93, 2.38, 28.29], [-4.88, 2.59, 27.84], [-5.35, 5.47, 27.75], [-6.06, -0.6, 27.72], [-3.48, 0.29, 27.49], [-0.57, 0.05, 27.11], [-2.52, 5.05, 27.17], [-7.46, 3.33, 26.43], [-7.98, 0.67, 26.35], [-5.43, 1.13, 25.48], [-2.64, 2.03, 25.57], [-4.74, 3.98, 25.45], [-6.84, 5.94, 25.33], [-4.05, 6.82, 25.42], [-1.54, 7.34, 24.62], [-1.91, 4.61, 24.59], [-7.05, 3.21, 23.7], [-7.27, 0.42, 23.57], [-4.61, -0.25, 23.31], [-1.9, 0.73, 23.18], [-4.3, 2.39, 23.08], [-4.91, 5.25, 23.12], [-6.46, -2.04, 22.64], [-1.89, 3.27, 22.35], [-2.27, 6.13, 22.35], [-5.96, 1.15, 20.43], [-6.15, 3.58, 21.3], [-7.88, -0.79, 20.43], [-3.21, 1.92, 20.37], [-3.96, 4.65, 20.4], [-4.66, -1.26, 20.45], [-1.98, -0.51, 20.48], [-8.25, 4.67, 20.27], [-1.12, 4.57, 20.25]], "relaxed_positions_A": [[-6.1, 1.76, 6.86], [-4.58, 0.88, 9.09], [-6.1, -0.0, 10.26], [-6.1, 1.76, 11.4], [-4.58, 0.88, 13.65], [-6.09, 1.77, 15.93], [-6.08, -0.01, 17.06], [-4.55, 0.86, 18.24], [-7.62, 4.4, 6.86], [-6.1, 3.52, 9.09], [-7.63, 2.64, 10.26], [-7.63, 4.4, 11.4], [-6.1, 3.52, 13.65], [-7.62, 4.4, 15.93], [-7.62, 2.64, 17.09], [-6.11, 3.5, 18.3], [-3.05, 1.76, 6.86], [-1.52, 0.88, 9.09], [-3.05, -0.0, 10.26], [-3.05, 1.76, 11.4], [-1.53, 0.88, 13.65], [-3.06, 1.76, 15.91], [-3.04, -0.01, 17.07], [-1.5, 0.92, 18.17], [-4.57, 4.4, 6.86], [-3.05, 3.52, 9.09], [-4.58, 2.64, 10.26], [-4.58, 4.4, 11.4], [-3.05, 3.52, 13.65], [-4.58, 4.38, 15.93], [-4.57, 2.64, 17.12], [-3.0, 3.52, 18.22], [-4.57, -0.88, 6.86], [-4.58, 6.17, 9.09], [-6.1, 5.29, 10.26], [-4.58, -0.88, 11.4], [-4.58, 6.17, 13.65], [-4.57, -0.9, 15.92], [-6.11, 5.26, 17.11], [-4.59, 6.14, 18.19], [-7.62, -0.88, 6.86], [-6.1, -1.76, 9.09], [-9.15, 5.29, 10.26], [-7.63, -0.88, 11.4], [-6.1, -1.76, 13.65], [-7.61, -0.88, 15.9], [0.01, -0.01, 17.06], [-6.11, -1.75, 18.24], [-1.52, 4.4, 6.86], [-7.63, 0.88, 9.09], [-1.52, 2.64, 10.26], [-1.52, 4.4, 11.4], [-7.63, 0.88, 13.65], [-1.51, 4.41, 15.9], [-1.5, 2.65, 17.04], [-7.6, 0.86, 18.22], [-3.05, 7.05, 6.86], [-1.52, 6.17, 9.09], [-3.05, 5.29, 10.26], [-3.05, 7.05, 11.4], [-1.53, 6.17, 13.65], [-3.05, 7.04, 15.91], [-3.05, 5.28, 17.05], [-1.53, 6.14, 18.2], [-1.66, 6.82, 33.04], [-2.31, 4.31, 33.52], [-7.4, 2.24, 32.56], [-4.54, 2.97, 32.71], [-6.66, 4.89, 32.91], [-7.07, -1.15, 32.5], [-4.47, 0.02, 32.61], [-1.96, 0.46, 32.0], [-4.14, 5.69, 32.0], [-1.59, 5.86, 30.5], [-1.62, 3.1, 31.25], [-6.34, 0.7, 30.8], [-3.88, 1.59, 30.33], [-6.04, 3.54, 30.43], [-5.02, -1.65, 30.43], [-7.91, -1.6, 29.88], [-3.57, 4.31, 29.6], [-3.92, 7.15, 29.57], [-7.64, 1.7, 28.8], [-7.87, 4.61, 28.75], [-2.1, 2.38, 28.36], [-5.05, 2.58, 27.91], [-5.52, 5.46, 27.82], [-6.23, -0.61, 27.78], [-3.64, 0.28, 27.55], [-0.74, 0.05, 27.18], [-2.69, 5.05, 27.23], [-7.63, 3.33, 26.49], [-8.14, 0.66, 26.42], [-5.6, 1.13, 25.55], [-2.81, 2.03, 25.63], [-4.91, 3.98, 25.51], [-7.01, 5.93, 25.4], [-4.22, 6.81, 25.48], [-1.68, 7.36, 24.7], [-2.02, 4.7, 24.65], [-7.1, 3.44, 23.73], [-6.98, 0.83, 22.95], [-4.65, -0.35, 23.44], [-2.05, 0.64, 23.19], [-4.41, 2.32, 23.05], [-4.85, 5.24, 23.13], [-6.68, -1.92, 22.7], [-1.9, 3.21, 22.54], [-2.25, 6.14, 22.36], [-5.89, 1.16, 20.39], [-6.13, 3.56, 21.32], [-7.79, -0.81, 20.34], [-3.11, 1.97, 20.36], [-3.95, 4.64, 20.41], [-4.66, -1.29, 20.48], [-1.98, -0.52, 20.48], [-8.23, 4.63, 20.32], [-1.16, 4.48, 20.28]], "largest_force_eV_per_A": 0.03}, "notes_on_the_results": {"warnings": ["The joined cell has rearranged, moving an atom of Pd in Pd₂₀Te₇ by 1.4 Å, and another search could end elsewhere.", "Alone, the slab of Pd₂₀Te₇ has rearranged, moving an atom of Pd by 1.2 Å. Its bare levels are that slab's, and the work is measured against it.", "In the joined cell, through much of the slab of Pd₂₀Te₇, some distances between neighbours have changed by about 0.4 Å beyond any strain, so it may no longer have the structure that is named."]}, "run_times": ["structure search with the learned potential PET-MAD and D3 (118 atoms): 369 s on 16 vCPUs (AMD EPYC).", "r²SCAN+rVV10 relaxation of a slab in our DFT code, 7 runs (54 to 118 atoms): 78 to 463 s each on 16 vCPUs (Intel Xeon).", "r²SCAN+rVV10 single point of a slab in our DFT code, 7 runs (54 to 118 atoms): 22 to 259 s each on 16 vCPUs (Intel Xeon)."]}